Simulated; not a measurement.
{"formula": "BiSc4Te3", "space_group": "Cmmm", "property": "optical response and colour of a metal", "method": {"name": "r²SCAN+rVV10", "program": "dft", "known_error": "In our tests on 21 metals, its reflectance near 633 nm missed the measured one by 4 percentage points in the median, but by 19 to 28 in copper, TiN and AuAl₂, and in an earlier test by 38 in VN."}, "notes": ["The spectrum is that of independent particles, without local fields or spin–orbit coupling. The free electrons' damping isn't calculated, but taken as 0.1 eV. The transitions between bands are smeared by 0.1 eV, and their lifetimes, which would smooth peaks and dips, are left out.", "A reflectance is a flat surface's at normal incidence, and the colour is that of its mirror reflection in daylight. They and ε are means over polarisations. The film is free-standing and has that mean ε, and the sunlight is AM1.5G. The sphere is far smaller than the wavelength, and a value for a range is a mean over photon energy. The dip is the lowest clear local minimum from 390 to 750 nm, and its place is only rough.", "The lowest plasmon is taken as the first energy at which ε₁ rises through zero with an ε₂ under 2, or under 5 if that zero is sharp. The strongest peak of energy loss can lie far higher. Over 8 eV ε₁ often grazes zero, so the plasmon can be many eV wide, and another zero could have counted. Its energy hasn't been tested against measurement."], "values": {"unscreened_plasma_energy_of_free_electrons_eV": 4.18, "polarisation_of_plasmon_and_onset": "none, as they are those of the mean ε", "lowest_plasmon_eV": 16.77, "interband_onset_eV": null, "reflectance_percent": {"450 nm": 34, "550 nm": 28, "633 nm": 29, "650 nm": 29}, "permittivity_at_633_nm": {"ε1": 3.9, "ε2": 6.7}, "dip_in_reflectance": {"wavelength_nm": 570, "reflectance_percent": 28}, "interband_ε2": {"0.5 eV": 11, "0.75 eV": 5.1, "1 eV": 4.1, "1.25 eV": 5.0, "1.5 eV": 5.6, "2 eV": 6.4, "3 eV": 7.6, "5 eV": 8.6}, "colour_CIELAB": {"L*": 60, "a*": 2, "b*": -7, "C*": 7}, "sunlight_absorbed_by_an_opaque_piece_percent": 57, "daylight_through_a_10_nm_film_percent": 52, "width_of_hyperbolic_range_eV": 0.0, "absorption_of_a_small_sphere_in_water_um2_per_um3": {"400 to 700 nm": 15, "700 to 1350 nm": 16}, "mean_interband_ε2_from_800_to_2500_nm": 5.4}, "structure": {"cell": {"a": 8.338, "b": 11.785, "c": 4.16}, "sites": [["Bi", "2a", 0, 0, 0], ["Sc", "4h", 0.2503, 0, 0.5], ["Sc", "4i", 0, 0.2506, 0], ["Te", "2b", 0.5, 0, 0], ["Te", "4f", 0.25, 0.25, 0.5]], "relaxed_in": "r²SCAN+rVV10", "starting_structure": "a calculated one from the Alexandria database"}, "ground_state": {"method": "r²SCAN+rVV10", "program": "dft", "energy_above_hull_meV_per_atom": 57, "magnetic_order": "none"}, "notes_on_the_results": {"notes": ["The free electrons' plasma energy is 4.18 eV (4.2 along a, 4.1 along b and 4.2 along c). The mean ε₁ first rises through zero at 1.42 eV, but with an ε₂ of 6.0 that is too damped to count as a plasmon. The lowest zero that is sharp, or has little loss, is the plasmon at 16.77 eV.", "Up to 8 eV, the mean ε₂ of the transitions between bands has local peaks of 8.9 at 2.8 eV, 9.9 at 4.1 eV and 8.7 at 6.7 eV. It is already over 1 at 0.3 eV, the lowest energy that is looked at, so no onset is given. A clear window, in which it stays under 1 just above the plasmon, is looked for only where the plasmon lies under 5 eV.", "At 633 nm, depending on the polarisation, it reflects 29% along a, 27% along b and 30% along c, a contrast of 2 points by the unrounded values.", "Between 0.5 and 5 eV, a small sphere of it in water absorbs with its most prominent peak at 1.26 eV, where its cross-section for each volume is 22 μm² per μm³ and ε is −2.9 + 5.6i for the polarisation that absorbs most. By 5 eV that cross-section has risen further, to 50. The sphere's plasmon needs ε₁ near −3.5 and a small ε₂.", "From 5.80 eV to 5.87 eV, ε₁ is negative for one polarisation and positive for another. But to count as hyperbolic it has to be larger in size than ε₂ in both, and no such range is 0.05 eV wide. Within that stretch it comes nearest at 5.84 eV, where ε is 0.14 + 7.2i along a, −0.03 + 7.0i along b and 0.04 + 7.1i along c."]}, "run_times": {"this_property": ["r²SCAN+rVV10 single point with independent-particle optics (8 atoms, 324 k-points, 77 empty bands, k·p interpolation between the k-points): 41 min on 4 vCPUs (AMD EPYC)."]}}